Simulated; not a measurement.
{"formula": "Sc2Pd6B", "space_group": "P4/mmm", "property": "orbital make-up of the electronic states", "method": {"name": "r²SCAN, with Löwdin's projections of the states", "program": "our DFT code", "known_error": "In our tests on 61 crystals, our DFT code and VASP agreed within 0.05 eV on a centre and 1 point on a share nine times in ten, but another choice of orbitals often changes a share by 10 to 60% of itself, and typically moves a centre by 0.1 eV, or by 0.3 for an early metal's d and 0.7 for a metal's p."}, "notes": ["Our DFT code projects the states on free atoms' orbitals, made orthogonal by Löwdin's method, and our own script averages over energy, so counts and shares are approximate.", "A shell's centre is the mean energy of the middle 80% of its filled states, over all its element's atoms, and its marks are the means around their 10% and 90% points. Its count includes its share of the bonds, so a formally empty shell has one too.", "Energies are from the Fermi level, and states are counted down to −12 eV, or −17 for Sc 3d and B 2p. A shell may have gaps between its marks, so its centre is a mean and needn't be a level. Weight in a distant band can pull a mark far out, and the centre too.", "Densities of states are of both spins, and are converged to about 5%, except beside narrow peaks and in dips. Those at the Fermi level are averaged over about 0.1 eV, so beside a steep edge they take in its tail.", "The rest of the states lies in shells that aren't named, such as most elements' outer s, or in no orbital, as between the atoms. Most metals' empty p shells aren't projected on, so their neighbours' counts and shares take in part of that weight.", "The d shell of Sc is wide enough to take in part of the neighbours' states, so its weight in the filled states and at the Fermi level can be too high."], "values": {"filled_shells": {"Sc 3d": {"electrons_per_atom": 1.6, "centre_eV": -3.43, "lower_mark_eV": -5.4, "upper_mark_eV": -1.1}, "Pd 4d": {"electrons_per_atom": 9.3, "centre_eV": -3.95, "lower_mark_eV": -5.7, "upper_mark_eV": -2.2}, "B 2p": {"electrons_per_atom": 2.5, "centre_eV": -5.2, "lower_mark_eV": -7.2, "upper_mark_eV": -0.9}}, "states_at_the_fermi_level_per_eV_per_atom": 0.46, "mean_states_per_eV_per_atom_in_ranges_from_the_fermi_level": {"−1.5 to 0 eV": 0.19, "−0.3 to 0 eV": 0.33, "0 to 0.3 eV": 0.6, "0 to 1.5 eV": 0.96}, "shares_at_the_fermi_level_percent": {"Pd 4d": 36, "Sc 3d": 17, "B 2p": 17, "the rest": 29}, "states_at_the_fermi_level_per_eV_per_atom_of_its_element": {"Sc 3d": 0.36, "Pd 4d": 0.25, "B 2p": 0.72}}, "structure": {"cell": {"a": 4.175, "c": 7.799}, "sites": [["Sc", "2g", 0, 0, 0.2624], ["Pd", "2e", 0, 0.5, 0.5], ["Pd", "2f", 0, 0.5, 0], ["Pd", "2h", 0.5, 0.5, 0.2629], ["B", "1c", 0.5, 0.5, 0]], "relaxed_in": "r²SCAN", "starting_structure": "a calculated one, made by putting other elements into a structure from the Materials Project or the Crystallography Open Database and relaxing it with the learned potential PET-OMat"}, "ground_state": {"method": "r²SCAN", "program": "our DFT code", "energy_above_hull_meV_per_atom": 50, "magnetic_order": "none"}, "notes_on_the_results": {"notes": ["Within 1.5 eV of the Fermi level the density of states, per eV and atom and averaged over about 0.1 eV, is highest (1.79) at +1.05 eV. It stays above half of that from +0.83 to +1.33 eV. Within 1.5 eV of the Fermi level it is lowest (0.054) at −0.60 eV.", "The remaining notes are on the crystal's structure and ground state.", "The crystal lies 50 meV per atom above another structure of this formula, one from Alexandria in space group Fm-3m."]}, "run_times": {"this_property": ["Our DFT code, r²SCAN single point with density of states (9 atoms, 405 k-points, 2,304-point k-mesh for the density of states): 24 s on 16 vCPUs (Intel Xeon)."]}}